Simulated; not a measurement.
{"formula": "K2U2PuSe6", "space_group": "C2/m", "property": "Bader charges", "method": {"name": "r²SCAN+rVV10, with Bader's analysis of the density", "program": "our DFT code", "known_error": "In our tests on over 100 crystals, our DFT code's and VASP's mean charges of an element differed by 0.01 e in the median, and by about 0.3 e at most, in perchlorates, where our DFT code's match a calculation with all the electrons."}, "notes": ["A Bader charge is not an oxidation state: in a salt it's usually smaller, and in an alloy it also counts how the atoms share the space.", "Our own script averages the atoms' charges, and gives any maximum of the density on a bond between two like atoms of a non-metal or metalloid to those atoms.", "The values leave out spin–orbit coupling.", "The remaining notes are on the crystal's structure and ground state.", "A partly filled 5f shell has several states in r²SCAN, and a calculation can end in one that is up to 0.1 eV per atom above the lowest, with another gap and another ranking of the magnetic orders.", "The ground state's moments on uranium and plutonium are the spins alone, without the orbital moments that spin–orbit coupling brings. The real moments on uranium and plutonium, and their order, may be quite different, or they may vanish.", "r²SCAN puts the filled 5f levels of uranium and plutonium too high and the empty ones too low, so the real gap may be much wider than r²SCAN's.", "The ground state's band edges weren't searched for again with spin–orbit coupling, so its gap with that may be too wide. The ground state's two gaps alone don't show whether spin–orbit coupling has inverted the bands.", "r²SCAN+rVV10 can choose the wrong magnetic order, or give one to a crystal that really has none."], "values": {"mean_charges_e": {"K": 0.81, "U": 1.93, "Pu": 1.73, "Se": -1.2}, "mean_basin_volumes_Å3": {"K": 22.3, "U": 21.8, "Pu": 21.9, "Se": 39.5}}, "structure": {"cell": {"a": 7.371, "b": 12.686, "c": 7.997, "beta": 107.7}, "sites": [["K", "4g", 0, 0.1658, 0], ["U", "4h", 0, 0.334, 0.5], ["Pu", "2c", 0, 0, 0.5], ["Se", "4i", 0.2693, 0, 0.2946], ["Se", "8j", 0.2339, 0.1699, 0.7058]], "relaxed_in": "r²SCAN+rVV10", "starting_structure": "a calculated one from the Alexandria database"}, "ground_state": {"method": "r²SCAN+rVV10", "program": "our DFT code", "energy_above_hull_meV_per_atom": 16, "magnetic_order": "antiferromagnetic"}, "notes_on_the_results": {"notes": ["The basins leave out 3% of the cell, where the density is under 0.001 electrons per bohr³."]}, "run_times": {"this_property": ["Our DFT code, r²SCAN+rVV10 single point with Bader charges (22 atoms, 54 k-points, spin-polarised): 40 min on 16 vCPUs (Intel Xeon)."]}}